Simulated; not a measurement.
{"formula": "Ba2ZnSi2O7", "space_group": "C2/c", "property": "band gap under pressure", "method": {"name": "r²SCAN, from cells of slightly less and more volume with the shape and atoms relaxed, at 0 K", "program": "dft", "known_error": "In our tests of r²SCAN on nine mostly stiff crystals without moments, the gap's dE/d ln V was on average 1.0 eV from the measured one and its dE/dP 7 meV per GPa, though a soft crystal's error per GPa can be many times that."}, "notes": ["The remaining notes are on the crystal's structure and ground state.", "The gap in r²SCAN is typically 20 to 30% too narrow, by our tests."], "structure": {"cell": {"a": 8.44, "b": 10.74, "c": 8.448, "beta": 111.07}, "sites": [["Ba", "8f", 0.2263, 0.0424, 0.4738], ["Zn", "4e", 0, 0.7416, 0.25], ["Si", "8f", 0.1141, 0.2816, 0.1371], ["O", "4e", 0, 0.3333, 0.25], ["O", "8f", 0.0286, 0.3525, 0.9555], ["O", "8f", 0.1093, 0.1323, 0.1322], ["O", "8f", 0.199, 0.1573, 0.7649]], "relaxed_in": "r²SCAN", "starting_structure": "a measured one from the Crystallography Open Database"}, "values": {"gap_slope_with_pressure_meV_per_GPa": 64.2, "gap_slope_with_log_volume_eV": -5.36, "least_direct_gap_slope_with_log_volume_eV": -4.26, "hydrostatic_bulk_modulus_GPa": 83.5}, "ground_state": {"method": "r²SCAN", "program": "dft", "energy_above_hull_meV_per_atom": 0, "band_gap_eV": 4.77, "magnetic_order": "none"}, "notes_on_the_results": {"notes": ["With 2% less and more volume (steps of 0.02 in ln V), and the shape and atoms relaxed, the pressure changes by +1.74 and −1.60 GPa, which is a bulk modulus of 83.5 GPa. Each 1% of volume changes a by 0.27%, b by 0.39% and c by 0.27%, and the angles too.", "The r²SCAN gap changes by +107 meV when squeezed and by −108 meV when stretched, so dE/d ln V is −5.36 eV and dE/dP is 64.2 meV per GPa.", "The least direct gap changes by +83 meV when squeezed and by −87 meV when stretched, so its dE/d ln V is −4.26 eV and its dE/dP is 51.1 meV per GPa."]}, "run_times": {"this_property": ["r²SCAN relaxation in a fixed cell, 7 runs (24 atoms, 120 k-points): from 15 s (2 steps) to 35 s (5 steps) on 16 vCPUs (AMD EPYC), summing to 2.8 min.", "r²SCAN single point with band energies, 3 runs (24 atoms, 30 k-points, bands at 56 k-points): 9 to 11 s each on 16 vCPUs (AMD EPYC), summing to 31 s.", "Together these used 53 vCPU-minutes."]}}